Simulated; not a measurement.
{"formula": "Hf4Ta2Ga3C3", "space_group": "C2/c", "property": "Bader charges", "method": {"name": "r²SCAN, with Bader's analysis of the density", "program": "our DFT code", "known_error": "In our tests on over 100 crystals, our DFT code's and VASP's mean charges of an element differed by 0.01 e in the median, and by about 0.3 e at most, in perchlorates, where our DFT code's match a calculation with all the electrons."}, "notes": ["A Bader charge is not an oxidation state: in a salt it's usually smaller, and in an alloy it also counts how the atoms share the space.", "Our own script averages the atoms' charges, and gives any maximum of the density on a bond between two like atoms of a non-metal or metalloid to those atoms.", "Electrons between the atoms, as in an electride, count as an atom's unless the density has a maximum there.", "The values leave out spin–orbit coupling."], "structure": {"cell": {"a": 9.658, "b": 5.579, "c": 14.081, "beta": 103.24}, "sites": [["Hf", "8f", 0.115, 0.0794, 0.0944], ["Hf", "8f", 0.2165, 0.0853, 0.4056], ["Ta", "8f", 0.0575, 0.4149, 0.9169], ["Ga", "4e", 0, 0.8819, 0.25], ["Ga", "8f", 0.1493, 0.4338, 0.2488], ["C", "4c", 0.25, 0.25, 0], ["C", "8f", 0.0824, 0.2525, 0.5]], "relaxed_in": "r²SCAN", "starting_structure": "a calculated one from the Open Quantum Materials Database"}, "values": {"mean_charges_e": {"Hf": 1.67, "Ta": 1.34, "Ga": -0.96, "C": -2.16}, "mean_basin_volumes_Å3": {"Hf": 13.4, "Ta": 14.3, "Ga": 21.5, "C": 12.7}}, "ground_state": {"method": "r²SCAN", "program": "our DFT code", "energy_above_hull_meV_per_atom": 0, "magnetic_order": "none"}, "run_times": {"this_property": ["Our DFT code, r²SCAN single point with Bader charges (24 atoms, 243 k-points): 23 s on 16 vCPUs (AMD EPYC)."]}}